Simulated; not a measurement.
{"subject": "Segregation of Ti to the coincidence interface of Cu(111) with Ti-terminated TiN(111)", "series": ["Guests at the coincidence interface of Cu(111) with Ti-terminated TiN(111), in which the guest changes", "Ti at the interfaces of Cu (fcc), in which the other material or the faces that meet changes"], "method": "Plane-wave PAW r²SCAN, at a cutoff of 510 eV, with no spin–orbit coupling, zero-point energy or entropy. The periodic cell has 147 sites and one guest for every 0.66 nm² of the interface, 8.8 Å from its images. Its size is fixed, and its second interface, whose atoms are held, is 14.7 Å away across the Cu. The learned potential PET-MAD proposed forms at the interface from 19 starts. r²SCAN relaxed 6 of those forms, mostly the likeliest to be lowest. The perfect crystal, in a cell of 108 sites, was searched likewise. The starts had the guest both on sites and in holes, and an atom that it replaces goes to the perfect crystal. A guest beside a vacancy wasn't tried, and a large one may lie lower there. Nor was it tried on the sites of the TiN or inside that, where it may lie lower. Relaxations ran to 0.015 eV/Å, looser than the program's default, on 6 k-points with a Gaussian smearing of 0.25 eV. Each energy is a single point on 35 k-points, at a smearing of 0.15 eV, with a search for lower electronic states, extrapolated to no smearing. In those the program solves a few k-points and interpolates to the rest, which isn't its default, and the search's trials take a coarser mesh. The other cells' meshes are about as dense. The other methods are such single points on r²SCAN's lowest structures, scaled to their own volume of Cu: PBEsol (480 eV, lengths × 0.9964) and RPBE (480 eV, lengths × 1.0269). Neighbours are an element's atoms up to 1.25 times as far as its nearest. A Bader charge is left out where the program warned that the basins are ill-defined. A segregation energy is a form's energy less that of the guest's lowest form in the perfect crystal, so a negative one means that the interface binds it. Whether the guest would dissolve or precipitate isn't tested.", "known_errors": "In our tests on 6 cases at interfaces, twice the area moved the lowest segregation energy by 0.04 eV on average (8% of the mean size, and at most 0.11 eV), and the change in the work of separation by 0.07 eV on average (8% of the mean size, and at most 0.18 eV). Harder searches on other potentials found a form over 0.05 eV lower, in the bulk or at the interface, in none of 20 random cases, and on the faces in 4 of 20. None of those tests had a compound wire or SiO2. ", "lab_check": "Too few measurements could be compared to pass or fail our segregation energies at interfaces. Against the only one, a loosely measured enthalpy at Al's interface with Al₂O₃, r²SCAN bound the guest too weakly, by 57% of the measured size.", "clean_interface": {"method": "r²SCAN", "surface_cells_of_wire_and_partner": [4, 3], "angle_between_their_shortest_lattice_vectors_deg": 30.0, "wire_strain_percent": 0, "partner_principal_strains_percent": [-2.4, -2.4], "wire_thickness_A": 14.7, "partner_thickness_A": 9.6, "wire_atoms_in_a_full_layer": 12, "wire_atoms_added_at_the_interface": 0, "wires_outer_layers": [{"atoms": 12, "spacing_from_the_partners_first_layer_A": 2.27}], "pairs_across_the_interface": {"Cu-N": {"shortest_A": 3.52}, "Cu-Ti": {"shortest_A": 2.5, "within_3.5_A": {"pairs_per_nm2": 54.2, "mean_A": 2.87}}}, "work_of_separation_J_m2": 3.65, "work_of_parting_one_layer_within_the_wire_J_m2": 3.0, "found_by": "learned potentials' searches over translations and the number of the wire's atoms, with the lowest forms relaxed in r²SCAN. The orientation and termination were chosen, and the interface was kept sharp."}, "in_the_perfect_crystal": [{"form": "in place of Cu", "r²SCAN": {"site_without_the_guest": {"neighbours": "12 Cu at a mean 2.53 Å", "Voronoi_volume_A3": 11.4}, "guest_to_neighbours_A": {"Cu": [2.57, 2.57, 2.57, 2.57, 2.57, 2.57, 2.57, 2.57, 2.57, 2.57, 2.57, 2.57]}, "guest_Voronoi_volume_A3": 12.0, "largest_move_of_the_host_A": 0.04, "guest_Bader_charge_e": 1.39, "guest_Hirshfeld_moment_muB": 0.0}, "PBEsol": {"guest_Hirshfeld_moment_muB": 0.0}, "RPBE": {"guest_Hirshfeld_moment_muB": 0.0}}], "at_the_interface": [{"form": "in place of Cu, 1.2 Å from the plane (the roomiest site)", "such_places_per_nm2": 13.55, "r²SCAN": {"site_without_the_guest": {"neighbours": "9 Cu at a mean 2.54 Å and 2 Ti at a mean 2.81 Å", "Voronoi_volume_A3": 12.5}, "guest_to_neighbours_A": {"Cu": [2.51, 2.54, 2.57, 2.59, 2.59, 2.59, 2.59, 2.6, 2.62], "Ti": [2.51]}, "guest_Voronoi_volume_A3": 13.1, "largest_move_of_the_host_A": 0.23, "guest_Bader_charge_e": 1.1, "guest_Hirshfeld_moment_muB": 0.54, "segregation_energy_eV": -0.25}, "PBEsol": {"guest_Hirshfeld_moment_muB": 0.0}, "RPBE": {"guest_Hirshfeld_moment_muB": 0.41}}, {"form": "in place of Cu, 3.2 Å from the plane (the tightest site)", "such_places_per_nm2": 4.52, "r²SCAN": {"site_without_the_guest": {"neighbours": "12 Cu at a mean 2.53 Å", "Voronoi_volume_A3": 11.4}, "guest_to_neighbours_A": {"Cu": [2.54, 2.54, 2.54, 2.58, 2.58, 2.58, 2.58, 2.58, 2.58, 2.59, 2.59, 2.59]}, "guest_Voronoi_volume_A3": 12.0, "largest_move_of_the_host_A": 0.07, "guest_Bader_charge_e": 1.38, "guest_Hirshfeld_moment_muB": 0.0, "segregation_energy_eV": -0.1}}, {"form": "in place of Cu, 3.2 Å from the plane", "such_places_per_nm2": 13.55, "r²SCAN": {"site_without_the_guest": {"neighbours": "12 Cu at a mean 2.54 Å", "Voronoi_volume_A3": 11.5}, "guest_to_neighbours_A": {"Cu": [2.53, 2.54, 2.56, 2.56, 2.56, 2.57, 2.58, 2.59, 2.59, 2.6, 2.61, 2.62]}, "guest_Voronoi_volume_A3": 12.1, "largest_move_of_the_host_A": 0.13, "guest_Bader_charge_e": 1.38, "guest_Hirshfeld_moment_muB": 0.0, "segregation_energy_eV": 0.01}}, {"form": "in place of Cu, 1.1 Å from the plane", "such_places_per_nm2": 4.52, "r²SCAN": {"site_without_the_guest": {"neighbours": "9 Cu at a mean 2.55 Å and 3 Ti at a mean 2.75 Å", "Voronoi_volume_A3": 12.3}, "guest_to_neighbours_A": {"Cu": [2.45, 2.46, 2.46, 2.58, 2.58, 2.58, 2.67, 2.67, 2.67], "Ti": [2.85, 2.86, 2.87]}, "guest_Voronoi_volume_A3": 12.9, "largest_move_of_the_host_A": 0.1, "guest_Hirshfeld_moment_muB": 0.0, "segregation_energy_eV": 0.06}}, {"form": "interstitial, 1.3 Å from the plane", "such_places_per_nm2": 4.52, "r²SCAN": {"nearest_site_of_the_clean_cell_A": 1.46, "guest_to_neighbours_A": {"Cu": [2.35, 2.42, 2.42, 2.42, 2.58, 2.59, 2.59], "Ti": [2.95, 2.96, 2.96]}, "guest_Voronoi_volume_A3": 13.2, "largest_move_of_the_host_A": 0.99, "guest_Hirshfeld_moment_muB": 0.0, "segregation_energy_eV": 1.05}}, {"form": "near a site of Cu, whose atom it has pushed into a hole, 1.2 Å from the plane", "such_places_per_nm2": 13.55, "r²SCAN": {"site_without_the_guest": {"neighbours": "9 Cu at a mean 2.54 Å and 2 Ti at a mean 2.81 Å", "Voronoi_volume_A3": 12.5}, "guest_off_that_site_A": 0.92, "guest_to_neighbours_A": {"Cu": [2.38, 2.4, 2.41, 2.43, 2.46, 2.59, 2.67, 2.7, 2.88], "Ti": [2.75, 2.88, 3.42]}, "guest_Voronoi_volume_A3": 12.6, "largest_move_of_the_host_but_for_the_pushed_atom_A": 0.9, "guest_Bader_charge_e": 1.14, "guest_Hirshfeld_moment_muB": 0.0, "segregation_energy_eV": 1.12}}], "lowest_form": {"segregation_energy_eV": {"r²SCAN": -0.25, "PBEsol": -0.13, "RPBE": -0.21}, "agreement": "The methods agree on the sign. In r²SCAN, PBEsol and RPBE the interface binds the guest. They span 0.12 eV, or 48% of the largest."}, "cohesion": {"method": "The cell is parted between its two materials by 13 Å of vacuum, with a dipole correction, and relaxed. The change in the work of separation is the guest's energy on the faces less that in its lowest form at the interface (Rice and Wang's measure), so a positive one strengthens it and a negative one embrittles it. This is ideal brittle parting, with no plasticity, and it matters only as far as the guest gathers there. r²SCAN relaxed 3 of the potential's forms on the faces. The two materials stay joined at the cell's second interface.", "lab_check": "This sort missed its lab check, of the sign of a guest's effect on adhesion. With the guest in the lowest form that counted on either face, r²SCAN (in some cases r²SCAN+rVV10) had the right sign in 12 of 13 cases where it lowers a measured adhesion, and in 6 of 11 where it raises one (3 of 11 before we found values on oxides' faces unsound, and stopped counting them). With the guest kept on the wire's face those were 9 of 13 and 9 of 11. Most of the measurements are loose, and a bare face can be far more reactive than a real one.", "doubts": ["Some of these results are doubtful; see the notes after them."], "with_the_guest_on_the_face_of_the_wire": {"form": "in place of Cu, 1.9 Å beneath the outermost plane of the face of Cu", "r²SCAN": {"site_without_the_guest": {"neighbours": "12 Cu at a mean 2.52 Å", "Voronoi_volume_A3": 11.3}, "guest_to_neighbours_A": {"Cu": [2.53, 2.53, 2.53, 2.56, 2.56, 2.56, 2.56, 2.56, 2.56, 2.64, 2.64, 2.64]}, "guest_Voronoi_volume_A3": 12.0, "largest_move_of_the_host_A": 0.16, "guest_Bader_charge_e": 1.4, "guest_Hirshfeld_moment_muB": 0.0, "change_in_work_function_eV": -0.02, "segregation_energy_eV": -0.02}, "PBEsol": {"guest_Hirshfeld_moment_muB": 0.0}, "RPBE": {"guest_Hirshfeld_moment_muB": 0.0}, "change_in_work_of_separation_eV_per_guest": {"r²SCAN": 0.23, "PBEsol": 0.11, "RPBE": 0.2}, "at_this_coverage": {"r²SCAN": {"J_m2": 0.06, "percent_of_the_clean_work": 1.5}}, "agreement": "The methods agree on the sign. In r²SCAN, PBEsol and RPBE it raises the work of separation of the interface. They span 0.12 eV, or 52% of the largest."}, "with_the_guest_on_the_face_of_the_other_material": {"form": "added, 2.1 Å beyond the outermost plane of the face of TiN", "r²SCAN": {"guest_to_neighbours_A": {"Ti": [2.67, 2.68, 2.68], "N": [3.67, 3.67, 3.68]}, "largest_move_of_the_host_A": 0.05, "guest_Bader_charge_e": -0.03, "guest_Hirshfeld_moment_muB": 1.96, "change_in_work_function_eV": -1.08, "segregation_energy_eV": 0.44}, "PBEsol": {"guest_Hirshfeld_moment_muB": 1.6}, "RPBE": {"guest_Hirshfeld_moment_muB": 1.82}, "change_in_work_of_separation_eV_per_guest": {"r²SCAN": 0.69, "PBEsol": 1.04, "RPBE": 0.87}, "at_this_coverage": {"r²SCAN": {"J_m2": 0.17, "percent_of_the_clean_work": 4.6}}, "agreement": "The methods agree on the sign. In r²SCAN, PBEsol and RPBE it raises the work of this parting, which isn't the easiest. They span 0.35 eV, or 34% of the largest."}, "notes_on_the_results": {"doubts": ["In r²SCAN, PBEsol and RPBE, on the faces, the cell without the guest is magnetic, and the guest can change its moments.", "The clean Cu parts more easily within itself, so this isn't where the joint would break, and its own atoms may also gain by staying on the other face."]}}, "structure": {"about": "The lowest form at the interface, relaxed in r²SCAN, in Å, from the guest outwards. The interface is normal to z.", "cell": [[7.585, 4.379, 0.0], [-7.585, 4.379, 0.0], [0.0, 0.0, 24.258]], "atoms": "Ti 0.00 0.00 0.00; Cu 2.51 0.01 0.11; Ti -0.78 -0.02 2.39; Cu 1.25 0.76 -2.08; Cu -0.07 -1.50 -2.09; Cu 1.11 -2.33 0.04; Cu -1.34 0.72 -2.09; Cu 1.16 2.32 0.04; Cu -1.48 2.13 0.05; Cu -1.44 -2.16 0.05; Cu -2.61 -0.01 0.13; Ti 1.78 1.40 2.33; Ti 1.78 -1.45 2.32; Cu 2.42 -1.45 -2.02; Cu -0.09 2.90 -2.02; Cu -2.60 -1.45 -2.03; N 0.93 -0.02 3.52; Ti -0.73 2.91 2.32; Ti -0.73 -2.95 2.32; N -1.60 1.46 3.50; N -1.60 -1.50 3.50; Cu 3.62 -2.11 0.06; Cu 3.63 2.10 0.05; Ti -3.26 1.42 2.33; Ti -3.26 -1.46 2.33; Cu 3.75 0.71 -2.05; Cu 2.48 2.91 -2.06; Cu 1.23 -0.73 -4.12; Cu -0.03 1.45 -4.12; Cu -1.30 -0.74 -4.12; Cu -3.83 0.75 -2.05; N 0.94 2.89 3.48; N 0.94 -2.93 3.48; Ti 4.27 -0.02 2.32; Ti 0.09 1.45 4.72; Ti 0.09 -1.49 4.72; Cu -5.00 0.00 -0.01; Cu 2.51 1.46 -4.13; Cu -0.03 -2.95 -4.13; Cu -2.57 1.46 -4.14; Cu 5.09 -0.01 -0.01; N 3.46 1.44 3.48; N 3.46 -1.49 3.48; Ti -2.45 -0.02 4.72; Ti 2.62 -0.02 4.71; N -4.13 -0.02 3.47; Cu 4.97 -1.47 -2.05; Cu 3.75 -0.74 -4.10; Cu 2.49 -2.93 -4.09; Cu 1.22 3.63 -4.10; Cu -3.82 -0.73 -4.11; N -0.76 -0.02 5.98; Ti -2.44 2.90 4.70; Ti -2.44 -2.94 4.70; Cu -0.01 -0.01 -6.18; Ti -5.84 -0.02 2.32; N 1.77 1.44 5.98; N 1.77 -1.48 5.98; Cu 5.03 1.46 -4.10; Cu 6.29 0.73 -2.05; Cu 1.26 2.18 -6.17; Cu 2.52 -0.01 -6.17; Cu -1.27 2.18 -6.17; Cu 1.26 -2.20 -6.17; Cu -1.27 -2.20 -6.17; Cu -2.54 -0.01 -6.17; N -0.76 2.90 5.98; N -0.76 -2.94 5.98; Cu -6.37 0.68 -2.04; N 5.98 -0.02 3.47; N -3.29 1.44 5.98; N -3.29 -1.48 5.98; Ti -4.97 1.44 4.70; Ti -4.97 -1.48 4.70; Ti 0.91 -0.02 7.25; N 4.29 -0.02 5.98; Cu 7.51 -0.02 0.12; Cu 6.28 -0.74 -4.10; Cu -0.01 4.36 -6.18; Cu 3.78 -2.20 -6.18; Ti -1.61 1.45 7.25; Cu 3.79 2.18 -6.18; Ti -1.61 -1.48 7.25; Ti 0.92 2.90 7.25; Ti 0.92 -2.93 7.25; Cu 5.05 -0.01 -6.17; Cu -5.07 -0.01 -6.16; Ti 3.45 1.45 7.25; Ti 3.45 -1.48 7.25; N -5.82 -0.02 5.97; Ti -4.14 -0.02 7.25; Cu -1.25 0.72 -8.23; Cu 1.28 0.71 -8.23; Cu 0.02 -1.48 -8.23; N 0.07 1.44 8.48; N 0.07 -1.48 8.48; Cu 0.02 2.90 -8.23; Cu -2.50 -1.47 -8.23; Cu 2.55 -1.47 -8.23; N -2.46 -0.02 8.44; N 2.60 -0.02 8.44; Ti -7.50 -0.02 4.71; Cu -3.78 0.71 -8.23; Cu -2.51 2.90 -8.23; Cu 3.81 0.72 -8.23; Cu 2.54 2.91 -8.23; N -2.46 2.90 8.48; N -2.46 -2.94 8.48; Ti 5.97 -0.02 7.25; Ti -0.80 -0.02 9.63; Ti 1.77 1.42 9.63; Ti 1.77 -1.45 9.63; N -4.98 1.44 8.48; N -4.98 -1.48 8.48; Ti -0.75 2.93 9.63; Ti -0.75 -2.96 9.63; Ti -3.28 1.42 9.63; Ti -3.28 -1.45 9.63; Cu -1.21 -0.71 -10.29; Cu 0.04 1.44 -10.29; Cu -6.31 0.72 -8.23; Cu 1.33 -0.77 -10.29; Cu 6.33 0.71 -8.23; Ti 4.26 -0.02 9.63; Cu -2.52 1.44 -10.29; Cu 2.54 1.44 -10.29; Cu 0.01 -2.94 -10.29; Cu -1.20 3.61 -10.29; Cu -3.73 -0.77 -10.29; Cu -2.48 -2.93 -10.28; Cu 3.84 -0.71 -10.29; Ti -5.86 -0.02 9.63; N -7.51 -0.02 8.44; Cu -5.01 1.45 -10.28; Cu 0.21 -0.01 11.91; Cu -6.27 -0.71 -10.29; Cu -2.46 -0.02 11.83; Cu 2.60 -0.02 11.83; Cu -1.26 2.05 11.91; Cu -1.26 -2.09 11.91; Cu 1.27 2.29 11.91; Cu 1.27 -2.33 11.91; Cu 3.80 2.05 11.91; Cu 3.80 -2.09 11.91; Cu -4.85 -0.01 11.91; Cu 5.26 -0.01 11.91; Cu -7.51 -0.02 11.83"}, "run_times": ["relaxations with the learned potential PET-MAD, which propose the guest's sites, 3 runs (108 to 147 atoms): 96 to 421 s each on 16 vCPUs (AMD EPYC).", "r²SCAN relaxation, 7 runs (108 to 147 atoms): 95 to 1,549 s each on 8 vCPUs (AMD EPYC, Intel Xeon).", "r²SCAN relaxation, in which at least one calculation stopped for want of memory: 324 s on 8 vCPUs (AMD EPYC).", "r²SCAN relaxation, 5 runs (108 to 148 atoms): 14 to 36 s each on one H200.", "r²SCAN single point, with a search for lower electronic states, in the DFT code, 11 runs (108 to 148 atoms): 36 to 241 s each on one H200.", "r²SCAN single point, with a search for lower electronic states, in the DFT code (108 atoms): 718 s on 16 vCPUs (AMD EPYC).", "PBEsol stresses of the perfect crystal, for its lattice, in the DFT code (1 atoms): 4 s on 16 vCPUs (AMD EPYC).", "PBEsol single point, with a search for lower electronic states, in the DFT code (108 atoms): 439 s on 16 vCPUs (AMD EPYC).", "PBEsol single point, with a search for lower electronic states, in the DFT code, 6 runs (108 to 147 atoms): 22 to 73 s each on one H200.", "RPBE stresses of the perfect crystal, for its lattice, in the DFT code (1 atoms): 5 s on 16 vCPUs (AMD EPYC).", "RPBE single point, with a search for lower electronic states, in the DFT code (108 atoms): 525 s on 16 vCPUs (AMD EPYC).", "RPBE single point, with a search for lower electronic states, in the DFT code, 2 runs (108 to 148 atoms): 30 to 125 s each on one H100.", "r²SCAN relaxation, 5 runs (147 to 148 atoms): 560 to 848 s each on 16 vCPUs (AMD EPYC).", "r²SCAN relaxation, in which at least one calculation stopped for want of memory, 4 runs: 817 to 1,894 s each on 16 vCPUs (AMD EPYC, Intel Xeon).", "RPBE single point, with a search for lower electronic states, in the DFT code, 5 runs (147 atoms): 28 to 101 s each on one H200.", "r²SCAN relaxation, 2 runs (147 to 148 atoms): 35 to 54 s each on one H100.", "r²SCAN relaxation (148 atoms): 905 s on 32 vCPUs (Intel Xeon).", "r²SCAN single point, with a search for lower electronic states, in the DFT code (148 atoms): 12,144 s on 32 vCPUs (Intel Xeon).", "r²SCAN single point, with a search for lower electronic states, in the DFT code (148 atoms): 374 s on one H100.", "PBEsol single point, with a search for lower electronic states, in the DFT code (148 atoms): 97 s on one H100."]}